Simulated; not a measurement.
{"formula": "NaVBr4", "space_group": "P-1", "property": "refractive index and optical absorption", "method": {"name": "r²SCAN+U+rVV10 by independent particles, moved to HSE06's gap, without excitons, local fields, phonons or spin–orbit coupling", "program": "dft", "known_error": "We have no test on magnets, and in our tests on 54 other crystals with direct gaps over 1.2 eV, it missed the refractive index measured below the gap by 3% on average."}, "notes": ["In a magnet one shift for all transitions is crude, and those within an ion's own shell, which colour many such crystals, are missing. Local fields would lower the index and the absorption most for light polarised perpendicular to its layers. In our tests on four layered semiconductors, that index less the one within the layers was 0.2 to 0.6 too high, so a large birefringence may be half the real one, and a small one many times too small or of the wrong sign.", "HSE06 can hold up moments and open a false gap in a compound that is really a metal, as many with one d electron or a mixed valence are.", "The onsets share the error of HSE06's gap. In our tests on 44 magnetic insulators of 3d metals, HSE06 missed the measured gap, mostly an edge of absorption, by 0.7 eV on average, and was usually too wide.", "Coordinates of k are in the reciprocal axes of the conventional cell.", "The remaining notes are on the crystal's structure and ground state.", "In our tests on five chlorides and bromides, the gap in r²SCAN with a U was up to 1.5 eV too narrow.", "r²SCAN+U+rVV10 can choose the wrong magnetic order, or give one to a crystal that really has none.", "With a U, an order of the d orbitals can distort a crystal far more than it really does."], "caution": "The crystal's structure or ground state is in some doubt; see the notes after the results.", "structure": {"cell": {"a": 3.818, "b": 6.12, "c": 7.06, "alpha": 87.87, "beta": 89.93, "gamma": 88.98}, "sites": [["Na", "1a", 0, 0, 0], ["V", "1f", 0.5, 0, 0.5], ["Br", "2i", 0.0037, 0.2356, 0.6372], ["Br", "2i", 0.4922, 0.2474, 0.2079]], "relaxed_in": "r²SCAN+U+rVV10 (U = 1 eV on V)", "starting_structure": "a calculated one from the Alexandria database"}, "values": {"refractive_index_at_long_wavelengths": 1.97, "electronic_permittivity": 3.88, "refractive_index_at_589_nm": 2.08, "refractive_index_at_589_nm_by_polarisation": {"at 45° from b": 1.92, "at 33° from a": 2.13, "at 46° from c": 2.19}, "birefringence_at_long_wavelengths": 0.179, "birefringence_at_589_nm": 0.267, "abbe_number": null, "onset_of_direct_absorption_at_1_per_μm_eV": 2.58, "onset_above_band_gap_eV": 0.17, "onset_of_direct_absorption_at_10_per_μm_eV": 2.9, "direct_absorption_at_589_nm_per_μm": 0, "efficiency_of_an_ideal_solar_cell_0.5_μm_thick_by_direct_absorption_percent": 10.0}, "ground_state": {"method": "r²SCAN+U+rVV10", "program": "dft", "energy_above_hull_meV_per_atom": 36, "magnetic_order": "ferromagnetic", "kind_of_order_is_decided_in_this_method": false}, "notes_on_the_results": {"notes": ["Every transition is moved up by 1.23 eV, which makes the least direct gap 2.57 eV, as in HSE06. The band gap in HSE06 is 2.41 eV, and without phonons nothing is absorbed between the two.", "The transition across r²SCAN+U+rVV10's least direct gap, at a point near k = (0.04, −0.47, 0.33), is forbidden or nearly so: its Kane energy 2|p|²/m is under 0.01 eV. The first transition at that point whose mean Kane energy is 1 eV or more lies 2.76 eV higher.", "The polarisations' onsets lie close together: their spread, from where one reaches 1 per μm to where all do, is 0.02 eV.", "Up to 10 eV, the mean ε₂, smoothed by 0.1 eV, has peaks of 1.2 at 3.5 eV, 2.2 at 4.7 eV and 3.2 at 6.2 eV.", "The mean index rises by 0.1965 from 656 to 486 nm, for an Abbe number of 5.5, which doesn't count, since the crystal absorbs at or near those wavelengths.", "Sunlight (AM1.5G) offers 7.4 mA/cm² above the band gap of 2.41 eV, of which a film 500 nm thick on a mirror, with no reflection at its front, absorbs 5.2 by direct transitions. With only the radiative loss of a perfect absorber with that gap, a film's efficiency would be 10.0%.", "The remaining notes are on the crystal's structure and ground state.", "The crystal's relaxation began in space group P2/m with 6 atoms in the primitive cell, and didn't keep that symmetry.", "The magnetic order is undecided, since the lowest states are too close to rank with confidence.", "The gap depends on the order: in r²SCAN+U+rVV10 and on the same k-points, another state, with opposed spins and no net moment, has a gap that is 0.05 eV wider."]}, "run_times": {"this_property": ["HSE06 single point with band energies (6 atoms, 48 k-points, bands at 7 k-points, spin-polarised): 44 s on 16 vCPUs (Intel Xeon).", "r²SCAN+U+rVV10 single point with independent-particle optics (6 atoms, 240 k-points, 60-point k-mesh for the optics, 62 bands, k·p interpolation between the k-points, spin-polarised): 43 s on 16 vCPUs (Intel Xeon).", "r²SCAN+U+rVV10 single point with independent-particle optics (6 atoms, 240 k-points, 1 k-point for the optics, 15 empty bands, spin-polarised): 55 s on 16 vCPUs (Intel Xeon).", "Together these used 38 vCPU-minutes."]}}